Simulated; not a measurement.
{"formula": "CrOsO4", "space_group": "Cmmm", "property": "magnetic ground state among collinear orders", "method": {"name": "r²SCAN+U (U = 1 eV on Cr)", "program": "dft", "known_error": "On oxides and halides with a U in our tests, it told rightly whether a magnet has a net moment or is an antiferromagnet in 158 of 184, missed measured ordered moments by 0.3 μB on average, and gave an order to 10 of 11 that really have none. Its competing phases and elements may have used any of our builds. Put on one zero, their energies agreed within 0.13 meV per atom in nine of ten, but about one magnetic run in fifty ended in another state."}, "notes": ["The moments are spins alone, and a site's is that within a sphere whose radius is about 0.4 of its atom's shortest bond. That holds only a third to three quarters of a 4d or 5d ion's spin.", "A label such as O1 counts that element's sites, in the structure's order.", "The values with spin–orbit coupling rest on a further run, with no atom moved and the spins started along c. All the others leave it out.", "The magnetic orders were compared without spin–orbit coupling, which is strong on Os, and can change which is lowest."], "caution": "Some of these results are doubtful; see the notes after them.", "structure": {"cell": {"a": 6.269, "b": 6.383, "c": 3.092}, "sites": [["Cr", "2a", 0, 0, 0], ["Os", "2c", 0.5, 0, 0.5], ["O", "4h", 0.1994, 0, 0.5], ["O", "4i", 0, 0.3061, 0]], "relaxed_in": "r²SCAN+U (U = 1 eV on Cr)", "starting_structure": "a calculated one from the Open Quantum Materials Database"}, "values": {"magnetic_order": "antiferromagnetic", "kind_of_order_is_decided_in_this_method": true, "net_moment_μB_per_formula_unit": 0.0, "site_moments_μB": {"Cr": [2.37, -2.37], "Os": [0.34, -0.34], "O1": [0.03, -0.03], "O2": [0.08, -0.08]}, "with_spin_orbit": {"sizes_of_spin_moments_μB": {"Cr": 2.36, "Os": 0.28}}, "without_it_on_the_same_k_points": {"sizes_of_spin_moments_μB": {"Cr": 2.37, "Os": 0.4}}, "list_of_orders": [{"order": "the ground state's order (spins opposed in none of the Cr–Cr pairs at 3.09 Å and all at 4.48 Å)", "energy_meV_per_magnetic_atom": -22}, {"order": "parallel spins on Cr with Os opposed", "energy_meV_per_magnetic_atom": 0}, {"order": "spins opposed in all of the Cr–Cr pairs at 3.09 Å and half at 4.48 Å", "energy_meV_per_magnetic_atom": 1.1}, {"order": "spins opposed in half of the Cr–Cr pairs at 3.09 Å and all at 4.48 Å", "energy_meV_per_magnetic_atom": 4.1}]}, "ground_state": {"method": "r²SCAN+U", "program": "dft", "energy_above_hull_meV_per_atom": 27}, "notes_on_the_results": {"notes": ["By their coarse meshes of k-points, the list's energies can be several meV off.", "The crystal lies 27 meV per atom above another structure of this formula, one from our own calculations in space group P-42_1m.", "Spins are parallel out to 3.09 Å, and opposed in all of the Cr–Cr pairs at 4.47 Å and in all at 5.44 Å. The spins form alternating (010) layers, 3.2 Å apart.", "This is the lowest state found from 11 collinear starts. The list's distances and energies, per Cr, are from rougher runs with fewer k-points, on the structure relaxed from parallel spins. With the two compared states relaxed and with the full k-points, this state lies 34 meV per Cr below the state whose large Cr spins are parallel. The list leaves out further states, from +0.6 up.", "The electrons with a U may settle in several states, and this is the lowest that a search found in this cell.", "The crystal comes out as a metal with its U, which suits insulators: a U favours moments, and an order of charges or orbitals that would open a gap can be missed."]}}